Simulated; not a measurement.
{"formula": "Ca2BiFeO6", "space_group": "C2/m", "property": "phonon spectrum", "method": {"name": "harmonic phonons by finite displacements in r²SCAN+U", "program": "Our DFT code for the forces and phonopy 4.13 for the interpolation, with our own scripts for the force constants and sums", "known_error": "In our tests of r²SCAN, 11 of 136 crystals with a measured structure had an imaginary mode, and in 7 crystals whose lowest mode was at 20i to 73i cm⁻¹, VASP's lay within 9 cm⁻¹ of it."}, "notes": ["The force constants are from frozen waves at 8 distinct wavevectors, on a superlattice that is at least 11 Å across.", "Its magnetic state has less symmetry than its space group, as has any distortion that comes with it, which can split modes, and where it makes two kinds of one named point, the softer is listed.", "The LO–TO splitting is from Born charges and ε∞ found by perturbation theory in our DFT code with PBEsol+U, on the crystal as relaxed in PBEsol+U, with a U of 3.5 eV on Fe, so the longitudinal modes and the highest frequency are less sure than the rest.", "The optical frequencies at Γ are without the shift of the longitudinal modes.", "The zone's boundary is listed only where a wave doubles the cell.", "The dispersion's lines are in the reciprocal axes of the conventional cell, and run from Γ up to the wave that doubles the primitive cell. A point with * is interpolated, which is least sure for the lowest branches, and can make a real mode imaginary. At ζ = 0 the longitudinal modes have their shift for that direction. The moments make some equivalent directions unlike. Each line is only one of those, and its indices don't say which.", "A negative frequency is an imaginary one.", "Wavevectors q are in the reciprocal axes of the conventional cell.", "The vibrations are calculated without spin–orbit coupling, which can shift them with such heavy atoms.", "The remaining notes are on the crystal's structure and ground state.", "In our tests on oxides, the gap in r²SCAN with a U missed measured ones by 0.5 eV on average, and was about as often too wide as too narrow.", "r²SCAN+U can choose the wrong magnetic order, or give one to a crystal that really has none."], "caution": "Some of these results are doubtful; see the notes after them.", "values": {"has_imaginary_modes": true, "most_imaginary_frequency_cm-1": -134, "most_imaginary_at": "q = (1, 0, 0)", "highest_frequency_cm-1": 680, "optical_frequencies_at_gamma_cm-1": [-23, 108, 117, 186, 207, 207, 212, 225, 226, 232, 251, 257, 271, 292, 301, 313, 324, 370, 375, 389, 408, 479, 489, 525, 544, 594, 647], "highest_longitudinal_frequency_at_gamma_cm-1": 649, "frequencies_at_zone_boundary_cm-1": {"q = (1, 0, 0)": [-134, 75, 79, 127, 129, 139, 177, 178, 179, 192, 205, 207, 212, 263, 286, 288, 316, 327, 344, 359, 370, 408, 443, 446, 495, 508, 539, 577, 595, 675], "q = (1, 0, 1/2)": [-58, 50, 90, 116, 122, 124, 165, 170, 197, 199, 230, 232, 234, 244, 272, 288, 306, 309, 317, 339, 356, 378, 441, 470, 514, 518, 520, 526, 639, 672], "q = (0, 0, 1/2)": [-25, 26, 93, 119, 124, 129, 149, 153, 183, 215, 218, 242, 242, 250, 269, 275, 299, 324, 328, 339, 350, 391, 455, 461, 498, 515, 520, 523, 643, 670], "q = (1/2, 1/2, 0)": [42, 74, 90, 119, 127, 174, 174, 186, 196, 207, 225, 239, 241, 263, 267, 278, 306, 315, 335, 341, 376, 390, 410, 427, 496, 513, 546, 552, 632, 666], "q = (1/2, 1/2, 1/2)": [72, 82, 123, 127, 139, 144, 157, 159, 179, 198, 209, 234, 252, 270, 273, 291, 292, 311, 346, 353, 359, 382, 422, 448, 488, 517, 558, 570, 610, 677]}, "dispersion_cm-1": {"(ζ, 0, 0)": {"ζ = 0": [-23, 0, 0, 0, 108, 117, 186, 207, 207, 218, 226, 232, 244, 257, 271, 286, 293, 302, 324, 370, 375, 389, 407, 409, 479, 489, 544, 592, 599, 647], "ζ = 1/2*": [-108, 62, 75, 115, 121, 161, 162, 176, 178, 204, 211, 216, 225, 263, 290, 294, 305, 321, 323, 365, 369, 408, 425, 432, 487, 490, 540, 583, 598, 660], "ζ = 1": [-134, 75, 79, 127, 129, 139, 177, 178, 179, 192, 205, 207, 212, 263, 286, 288, 316, 327, 344, 359, 370, 408, 443, 446, 495, 508, 539, 577, 595, 675]}, "(0, ζ, 0)": {"ζ = 0": [0, 0, 0, 108, 111, 117, 186, 207, 211, 212, 225, 226, 232, 251, 262, 292, 301, 313, 324, 360, 370, 375, 389, 409, 479, 489, 525, 593, 633, 647], "ζ = 1/2*": [54, 88, 114, 117, 126, 141, 160, 164, 209, 212, 238, 239, 248, 260, 278, 280, 296, 298, 328, 350, 376, 391, 416, 427, 496, 511, 543, 562, 628, 670], "ζ = 1": [-134, 75, 79, 127, 129, 139, 177, 178, 179, 192, 205, 207, 212, 263, 286, 288, 316, 327, 344, 359, 370, 408, 443, 446, 495, 508, 539, 577, 595, 675]}, "(0, 0, ζ)": {"ζ = 0": [-23, 0, 0, 0, 108, 117, 186, 207, 207, 215, 226, 230, 232, 257, 266, 271, 292, 308, 324, 351, 375, 389, 409, 456, 479, 489, 535, 544, 639, 647], "ζ = 1/4*": [-53, 64, 68, 94, 108, 148, 168, 169, 191, 194, 210, 228, 256, 258, 262, 284, 297, 302, 328, 351, 365, 395, 425, 463, 488, 497, 529, 539, 640, 661], "ζ = 7/24*": [-53, 69, 73, 96, 116, 152, 160, 164, 187, 193, 211, 232, 255, 258, 262, 283, 300, 302, 328, 351, 361, 394, 431, 465, 491, 500, 527, 537, 640, 663], "ζ = 1/2": [-25, 26, 93, 119, 124, 129, 149, 153, 183, 215, 218, 242, 242, 250, 269, 275, 299, 324, 328, 339, 350, 391, 455, 461, 498, 515, 520, 523, 643, 670]}}, "density_of_states": {"bin_width_cm-1": 40, "percent_of_modes": [0, 4, 8, 8, 10, 9, 9, 11, 8, 6, 4, 3, 7, 5, 2, 3, 3], "percent_imaginary": 1.3}, "mean_frequency_cm-1": null, "zero_point_energy_meV_per_atom": null, "vibrational_entropy_J_per_K_mol_atoms": null, "isochoric_heat_capacity_J_per_K_mol_atoms": null}, "structure": {"cell": {"a": 9.647, "b": 5.623, "c": 5.609, "beta": 124.72}, "sites": [["Ca", "4i", 0.2482, 0, 0.7254], ["Bi", "2a", 0, 0, 0], ["Fe", "2d", 0, 0.5, 0.5], ["O", "4i", 0.255, 0, 0.1455], ["O", "8j", 0.0616, 0.255, 0.3178]], "relaxed_in": "r²SCAN+U (U = 2.5 eV on Fe)", "starting_structure": "a calculated one from the Alexandria database"}, "ground_state": {"method": "r²SCAN+U", "program": "our DFT code", "energy_above_hull_meV_per_atom": 19, "magnetic_order": "antiferromagnetic"}, "notes_on_the_results": {"notes": ["There are imaginary modes at 4 of the 8 wavevectors that were calculated. The lowest calculated mode is 134i cm⁻¹ at the zone-boundary point q = (1, 0, 0). It has 62% of its kinetic energy on O and 38% on Ca. O moves furthest. So the crystal would distort at 0 K, unless zero-point motion prevents it. Heat can make such a structure stable, which harmonic phonons can't show.", "The sums over the modes don't count as values, since they need every mode to be real. With every imaginary mode, which is 1.3% of all, taken as a real one of the same size, the sums over the zone give a mean frequency of 305 cm⁻¹, a zero-point energy of 56.8 meV per atom, and at 298 K an entropy of 22.2 and a heat capacity of 20.4 J/(K·mol of atoms). The lowest gap in the spectrum runs from 470 to 479 cm⁻¹.", "The forces are those of its calculated antiferromagnetic order at 0 K."]}, "run_times": {"this_property": ["Our DFT code, r²SCAN+U single point, 151 runs (spin-polarised): from 15 s (20 atoms, 108 k-points) to 63 s (40 atoms, 54 k-points) on 16 vCPUs (AMD EPYC), summing to 85 min.", "Our DFT code, PBEsol+U single point (20 atoms, 36 k-points, spin-polarised): 12 s on 4 vCPUs (AMD EPYC).", "Our DFT code, PBEsol+U single point, 2 runs (20 atoms, spin-polarised): 16 s (150 k-points) and 24 s (192 k-points) on 16 vCPUs (AMD EPYC).", "Our DFT code, PBEsol+U relaxation, 2 runs (20 atoms, spin-polarised): 11 s (36 k-points, 6 steps) and 13 s (72 k-points, 2 steps) on 16 vCPUs (AMD EPYC).", "Our DFT code, PBEsol+U single point with band energies, 3 runs (20 atoms, 150 k-points, spin-polarised): from 15 s (bands at 15 k-points) to 32 s (bands at 275 k-points) on 16 vCPUs (AMD EPYC), summing to 64 s.", "Our DFT code, PBEsol+U DFPT permittivity and Born charges with their ground state (20 atoms, 96 k-points, further k-points of its own for the field's response, spin-polarised): 1.9 min on 16 vCPUs (AMD EPYC).", "phonopy, phonon spectrum and thermal properties from given force constants (10 atoms): 6 s on 4 vCPUs (AMD EPYC).", "phonopy, phonon density of states from given force constants (10 atoms): 3 s on 4 vCPUs (AMD EPYC).", "phonopy, phonon dispersion from given force constants (10 atoms): 2 s on 4 vCPUs (AMD EPYC).", "Together these used 24 vCPU-hours."]}}